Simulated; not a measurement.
{"formula": "CeC2", "space_group": "I4/mmm", "property": "optical response and colour of a metal", "method": {"name": "r²SCAN", "program": "dft", "known_error": "In our tests on 21 metals, its reflectance near 633 nm missed the measured one by 4 percentage points in the median, but by 19 to 28 in copper, TiN and AuAl₂, and in an earlier test by 38 in VN."}, "notes": ["The spectrum is that of independent particles, without local fields or spin–orbit coupling. The free electrons' damping isn't calculated, but taken as 0.1 eV. The transitions between bands are smeared by 0.1 eV, and their lifetimes, which would smooth peaks and dips, are left out.", "A reflectance is a flat surface's at normal incidence, and the colour is that of its mirror reflection in daylight. They and ε are means over polarisations. The film is free-standing and has that mean ε, and the sunlight is AM1.5G. The sphere is far smaller than the wavelength, and a value for a range is a mean over photon energy. The dip is the lowest clear local minimum from 390 to 750 nm, and its place is only rough.", "These are the figures of the magnetic order that is given, and can change much with that order. The plasma energy and colour can be far off if the moments are false. Correlation, which makes the electrons of a narrow f band heavier, is left out, so the real plasma energies are probably lower. r²SCAN misplaces the f levels of Ce, so the transitions from or to them are unreliable.", "The lowest plasmon is taken as the first energy at which ε₁ rises through zero with an ε₂ under 2, or under 5 if that zero is sharp. The strongest peak of energy loss can lie far higher. Over 8 eV ε₁ often grazes zero, so the plasmon can be many eV wide, and another zero could have counted. Its energy hasn't been tested against measurement.", "The remaining notes are on the crystal's structure and ground state.", "r²SCAN leaves the 4f electron of trivalent Ce at the Fermi level, which can make an insulator a metal. A partly filled 4f shell has several states in r²SCAN, and a calculation can end in one that is up to 0.1 eV per atom above the lowest.", "r²SCAN can give a metal moments that are too large, or that the real one lacks, and can choose the wrong order."], "structure": {"cell": {"a": 3.812, "c": 6.394}, "sites": [["Ce", "2a", 0, 0, 0], ["C", "4e", 0, 0, 0.3984]], "relaxed_in": "r²SCAN", "starting_structure": "a measured one from the Crystallography Open Database"}, "values": {"unscreened_plasma_energy_of_free_electrons_eV": 3.2, "least_unscreened_plasma_energy_over_polarisations_eV": 2.55, "polarisation_of_plasmon_and_onset": "along c", "lowest_plasmon_eV": 14.16, "interband_onset_eV": null, "reflectance_percent": {"450 nm": 50, "550 nm": 46, "633 nm": 60, "650 nm": 60}, "permittivity_at_633_nm": {"ε1": -5.0, "ε2": 7.6}, "dip_in_reflectance": {"wavelength_nm": 480, "reflectance_percent": 44}, "interband_ε2": {"0.5 eV": 55, "0.75 eV": 62, "1 eV": 34, "1.25 eV": 23, "1.5 eV": 11, "2 eV": 7.4, "3 eV": 3.3, "5 eV": 2.7}, "plasmonic_quality_−ε1/ε2_at_633_nm": 0.65, "colour_CIELAB": {"L*": 76, "a*": 10, "b*": 1, "C*": 10}, "sunlight_absorbed_by_an_opaque_piece_percent": 38, "daylight_through_a_10_nm_film_percent": 49, "width_of_hyperbolic_range_eV": 0.0, "absorption_of_a_small_sphere_in_water_um2_per_um3": {"400 to 700 nm": 44, "700 to 1350 nm": 7.3}, "mean_interband_ε2_from_800_to_2500_nm": 37}, "ground_state": {"method": "r²SCAN", "program": "dft", "energy_above_hull_meV_per_atom": 0, "magnetic_order": "antiferromagnetic"}, "notes_on_the_results": {"notes": ["The DFT code chose how many empty bands to sum for the spectrum, and its ε₁ includes the higher ones' part at each photon energy. The spectrum's run starts from the saved density of an earlier SCF, which was checked to have the ground state's energy and moments. That SCF may have taken several tries, with other starts or solvers. Those count in the run's time, but not in its input, iterations or warnings.", "The free electrons' plasma energy is 3.20 eV (2.6 across c and 4.2 along c). The plasmon is given for light polarised along c, where the crystal conducts best. That polarisation's ε₁ first rises through zero at 3.50 eV, but with an ε₂ of 3.1 that is too damped to count as a plasmon. With such a loss a zero counts only if its width is under a fifth of its energy, and this one's width is 1.35 eV. The lowest zero that is sharp, or has little loss, is the plasmon at 14.16 eV. By axis, the lowest plasmons are: 3.49 eV (a zero at 0.33 eV is too damped) across c and none under 8 eV (a zero at 3.50 eV is too damped) along c.", "Up to 8 eV, the mean ε₂ of the transitions between bands has a local peak of 3.7 at 5.5 eV. For light polarised along c, the ε₂ of the transitions between bands is already over 1 at 0.3 eV, the lowest energy that is looked at, so no onset is given. A clear window, in which it stays under 1 just above the plasmon, is looked for only where the plasmon lies under 5 eV.", "At 633 nm, by axis, ε is −7.0 + 5.6i across c and −0.80 + 12i along c. Depending on the polarisation, it reflects 67% across c and 46% along c, a contrast of 21 points.", "Between 0.5 and 5 eV, a small sphere of it in water absorbs with its most prominent peak at 3.00 eV, where its cross-section for each volume is 88 μm² per μm³ and ε is −2.4 + 2.9i for the polarisation that absorbs most. The sphere's plasmon needs ε₁ near −3.5 and a small ε₂.", "From 0.34 eV to 0.81 eV, ε₁ is negative for one polarisation and positive for another, and that is the widest of several such stretches. But to count as hyperbolic it has to be larger in size than ε₂ in both, and no such range is 0.05 eV wide. Within that stretch it comes nearest at 0.51 eV, where ε is 30 + 43i across c and −74 + 102i along c.", "ε₁ only grazes zero at the plasmon of 14.16 eV, so a small change in ε₁ would remove that crossing. At energies just above the plasmon it stays under 0.01, and it turns negative again at 14.17 eV. Its widest positive stretch after that is from 16.49 eV to the spectrum's end, at 24.00 eV."]}, "run_times": {"this_property": ["r²SCAN single point with independent-particle optics (6 atoms, 2,304 k-points, k·p interpolation between the k-points, spin-polarised): 10 min on 16 vCPUs (Intel Xeon)."]}}